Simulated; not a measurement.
{"case": "Al in place of Si at the interface of SiO₂ on Si(001), graded model", "method": "The results below are calculated by density functional theory, and not measured. Each follows the name of its functional. The learned potential PET-MAD relaxed 281 starting structures. From its lowest and displacements of the best, r²SCAN in our DFT code (PAW, 500 eV, Gaussian smearing of 0.1 eV) relaxed 30 to 0.02 eV/Å on a shifted 3×3 k-mesh, and gave the listed sites' values on 6×6. The slab has a dipole correction. Its two ends are held, at the distance that PET-MAD's relaxation or else the clean cell gave, unless r²SCAN's stress across it was over 0.3 GPa and so reset that. HSE06, also in our DFT code, ran on the whole cell at r²SCAN's structures. Its value is its difference from r²SCAN on 3×3, added to r²SCAN's. Taking that on 2×2 instead moves the energies and shifts that are given by up to 0.03 eV. For the lower density, only each region's lowest site, and any undistorted rival of a distorted one, were relaxed again by r²SCAN in a wider cell, with spin where they had it and values on 2×2. The meshes leave a change of under about 0.03 eV between the densities unresolved. A site has spin only where a moment is given. Nothing has spin–orbit coupling.", "check_against_measurements": "This method failed its check against measurements: at Si/SiO₂, r²SCAN missed six segregation energies from silicon's interior by 0.46 eV (root mean square), binding all five donors and acceptors 0.4 to 0.5 eV too weakly, and HSE06 did no better. Four energies that involve the oxide's interior put the dopant 2.5 to 4.6 eV too high there, and five potential steps missed measured changes in the band offset, mostly at unknown densities of dopant, by 1.06 eV, against 0.64 eV for guessing no change. No measurement tested the offsets themselves, which site is lowest, or any interface but SiO₂ on Si and on SiC.", "numerical_checks": "In 13 cases at insulators, r²SCAN single points in VASP came within 0.06 eV of our DFT code's for one segregation energy each and any shift, and a finer k-mesh moved those by up to 0.03 eV. A longer search found one lower site for that energy, of N by 0.18 eV, and a form of Se in Si that only a dense sheet can take.", "limits": "This is one ordered interface at 0 K, with one dopant atom in each cell. It has no steps, dislocations, vacancies, clusters or second phases, which can dominate a real sample, and nothing tests whether so much of the dopant would dissolve.", "interface": "Calculated figures here are r²SCAN's, unless another method is named. The slab has 30 Å of Si(001), at r²SCAN's lattice constant (a = 5.444 Å), under 15 Å of SiO₂. The oxide is one small network of SiO₄ tetrahedra, of about 2.1 g/cm³ on average, which stands in for the glass but repeats with the cell. The middle of its widest cage is about 3.1 Å from the nearest atom. No bond dangles, and hydrogen closes both outer faces. The cell has four Si atoms that bond both to O and to the semiconductor, with which they are counted. They lie over 2.4 Å of height, and of them one has one O neighbour, two have two O neighbours and one has three O neighbours. One O atom bridges two of them. It is from 256 networks that were annealed by switching bonds under a model of springs. Of the denser ones with this bonding, the learned potential PET-MAD picked and annealed four of low energy, and r²SCAN's energies chose among those. A real interface has many local structures, and this is only one. It was relaxed in r²SCAN with its top free, and its outer atoms at both ends are held from then on. Two dozen coolings of 3 ps with PET-MAD, which began at 700 to 1900 K, all returned to it.", "definitions": "The segregation energy is that of the cell with Al on the lowest site found at the interface, less that with it on the lowest found in one side's interior, both in place of Si. It is negative where the dopant prefers the interface, which reaches from about 4.2 Å under the boundary to 3.5 Å over it. The boundary is the height at which Si, below, meets SiO₂. The energies in sites count from that lowest site at the interface. Every cell is neutral and has one dopant, so in an interior too the dopants form a sheet. Its carriers can pass to the other side, 1 to 2 nm away, so that reference isn't a bulk crystal's at a set Fermi level. The shift, or potential step, is the rise that the dopant gives to the bands of SiO₂ against those of Si, from the electrostatic potential at each side's deep atoms. Al was also tried in place of O or as an interstitial, with DFT only where the potential put that near the lowest. Sites that replace different atoms are compared at the chemical potentials that the crystals Si and SiO₂ set, which is the oxygen-poor limit, with silica or germania in the quartz form.", "warnings": ["Some of these results are doubtful; see the notes after them."], "dopant_density_in_1e14_per_cm2": 1.69, "segregation_energy_eV": {"from the interior of Si": {"r2SCAN": -0.9, "HSE06": -0.88}, "from the interior of SiO₂": {"r2SCAN": null, "HSE06": null}}, "potential_step_eV": {"r2SCAN": 0.63, "HSE06": 0.58}, "lowest_site_at_the_interface": {"relaxed_in": "r2SCAN", "place": "the first atomic layer of Si", "sort": "in place of Si", "height_over_the_boundary_A": -1.0, "neighbours": "2 O at 1.70 to 1.71 Å and 2 Si at 2.53 to 2.60 Å", "replaces_atom": 117}, "partition_energy_eV": {"inside SiO₂ less inside Si": {"r2SCAN": null, "HSE06": null}}, "at_a_lower_density_in_r2SCAN": {"dopant_density_in_1e14_per_cm2": 0.42, "segregation_energy_eV": {"from the interior of Si": -0.87, "from the interior of SiO₂": null}, "potential_step_eV": 0.28, "neighbours_at_the_interface": "2 O at 1.71 to 1.72 Å and 2 Si at 2.48 to 2.53 Å"}, "sites": [{"relaxed_in": "r2SCAN", "place": "the interior of Si", "sort": "in place of Si", "height_over_the_boundary_A": -14.7, "neighbours": "4 Si at 2.42 Å", "replaces_atom": 42, "counts_as_the_interface": false, "energy_eV": {"r2SCAN": 0.9, "HSE06": 0.88}}, {"relaxed_in": "r2SCAN", "place": "the sixth atomic layer of Si", "sort": "in place of Si", "height_over_the_boundary_A": -7.9, "neighbours": "4 Si at 2.42 to 2.43 Å", "replaces_atom": 21, "counts_as_the_interface": false, "energy_eV": {"r2SCAN": 0.9}, "raises_the_upper_ends_levels_against_the_lowers_by_eV": {"r2SCAN": 0.11}}, {"relaxed_in": "r2SCAN", "place": "the third atomic layer of Si", "sort": "in place of Si", "height_over_the_boundary_A": -3.7, "neighbours": "4 Si at 2.41 to 2.49 Å", "replaces_atom": 11, "counts_as_the_interface": true, "energy_eV": {"r2SCAN": 0.76}, "potential_step_eV": {"r2SCAN": 0.44}}, {"relaxed_in": "r2SCAN", "place": "the first atomic layer of Si", "sort": "in place of Si", "height_over_the_boundary_A": -1.1, "neighbours": "1 O at 1.70 Å and 3 Si at 2.49 to 2.54 Å", "replaces_atom": 100, "counts_as_the_interface": true, "energy_eV": {"r2SCAN": 0.23}, "potential_step_eV": {"r2SCAN": 0.7}}, {"relaxed_in": "r2SCAN", "place": "the first atomic layer of Si", "sort": "in place of Si", "height_over_the_boundary_A": -1.1, "neighbours": "2 O at 1.70 to 1.71 Å and 2 Si at 2.52 to 2.54 Å", "replaces_atom": 98, "counts_as_the_interface": true, "energy_eV": {"r2SCAN": 0.07, "HSE06": 0.08}, "potential_step_eV": {"r2SCAN": 0.55, "HSE06": 0.5}}, {"relaxed_in": "r2SCAN", "place": "the first atomic layer of Si", "sort": "in place of Si", "height_over_the_boundary_A": -1.0, "neighbours": "2 O at 1.70 to 1.71 Å and 2 Si at 2.53 to 2.60 Å", "replaces_atom": 117, "counts_as_the_interface": true, "energy_eV": {"r2SCAN": 0.0, "HSE06": 0.0}, "potential_step_eV": {"r2SCAN": 0.63, "HSE06": 0.58}}, {"relaxed_in": "r2SCAN", "place": "the first atomic layer of Si", "sort": "in place of Si", "height_over_the_boundary_A": 1.3, "neighbours": "3 O at 1.70 to 1.71 Å", "replaces_atom": 106, "moment_muB": {"r2SCAN": 1.0}, "counts_as_the_interface": true, "energy_eV": {"r2SCAN": 0.51}, "potential_step_eV": {"r2SCAN": 1.16}}, {"relaxed_in": "r2SCAN", "place": "the interior of SiO₂", "sort": "in place of Si", "height_over_the_boundary_A": 6.4, "neighbours": "4 O at 1.72 to 1.75 Å", "replaces_atom": 3, "moment_muB": {"r2SCAN": 0.5}, "counts_as_the_interface": false, "energy_eV": {"r2SCAN": 1.95}, "raises_the_upper_ends_levels_against_the_lowers_by_eV": {"r2SCAN": 2.8}}, {"relaxed_in": "r2SCAN", "place": "the interior of SiO₂", "sort": "in place of Si", "height_over_the_boundary_A": 8.0, "neighbours": "4 O at 1.73 to 1.74 Å", "replaces_atom": 116, "moment_muB": {"r2SCAN": 0.6}, "counts_as_the_interface": false, "energy_eV": {"r2SCAN": 2.0}, "raises_the_upper_ends_levels_against_the_lowers_by_eV": {"r2SCAN": 2.8}}], "change_in_an_electrons_potential_energy": {"about": "In r²SCAN, with the dopant on that lowest site: the median over the other atoms in slices of 4 Å, against the deep atoms of Si.", "height_over_the_boundary_A": [-29, -26, -22, -17, -13, -10, -7, -2, 2, 6, 10, 14], "eV": [-0.01, 0.0, 0.0, 0.01, 0.03, 0.07, 0.14, 0.27, 0.61, 0.62, 0.63, 0.63]}, "why_null": ["For r²SCAN's segregation energy from SiO₂, HSE06's segregation energy from SiO₂, r²SCAN's partition energy, HSE06's partition energy and the lower density's energy from SiO₂: inside SiO₂ the dopant trades charge with Si, so that its energy there is largely that of charging the slab, and depends on its depth."], "structures": {"about": "Cartesian positions in Å, both relaxed in r²SCAN. The doped one has the lowest site at the interface, and began from PET-MAD's relaxed structure. Atoms count from 1.", "cell": [[7.6995, 0.0, 0.0], [0.0, 7.6995, 0.0], [0.0, 0.0, 59.8779]], "boundary_z": 37.13, "held_atoms": [81, 82, 83, 84, 85, 86, 87, 88, 89, 90, 91, 92, 93, 94, 95, 96, 101, 103, 118, 119, 120, 121, 125, 127, 134, 141, 150, 156, 159], "clean": ["Si 2.568 6.388 47.371", "Si 4.030 1.431 51.737", "Si 6.597 5.967 43.542", "Si 6.561 5.600 51.780", "Si 5.787 2.005 34.659", "Si 5.857 5.680 34.618", "Si 1.823 2.038 34.635", "Si 1.973 5.717 34.680", "Si 5.777 3.834 33.173", "Si 5.808 0.004 33.382", "Si 1.896 0.014 33.392", "Si 1.933 3.883 33.189", "Si 3.851 3.862 31.847", "Si 3.850 0.024 32.026", "Si 0.005 7.698 31.972", "Si 0.009 3.863 31.849", "Si 3.856 1.898 30.569", "Si 3.845 5.834 30.579", "Si 0.018 1.902 30.561", "Si 7.693 5.812 30.549", "Si 5.783 1.913 29.209", "Si 5.764 5.813 29.202", "Si 1.937 1.907 29.198", "Si 1.928 5.809 29.204", "Si 5.772 3.861 27.868", "Si 5.777 0.014 27.820", "Si 1.929 0.007 27.816", "Si 1.933 3.859 27.865", "Si 3.853 3.858 26.494", "Si 3.854 0.010 26.463", "Si 0.002 0.010 26.465", "Si 0.002 3.861 26.503", "Si 3.851 1.941 25.117", "Si 3.854 5.776 25.119", "Si 0.001 1.944 25.123", "Si 0.002 5.775 25.122", "Si 5.777 1.939 23.759", "Si 5.778 5.777 23.758", "Si 1.925 1.939 23.759", "Si 1.927 5.778 23.760", "Si 5.777 3.857 22.392", "Si 5.778 0.008 22.403", "Si 1.926 0.008 22.404", "Si 1.927 3.858 22.393", "Si 3.852 3.857 21.034", "Si 3.852 0.007 21.042", "Si 0.002 0.007 21.040", "Si 0.002 3.857 21.033", "Si 3.852 1.929 19.677", "Si 3.851 5.783 19.677", "Si 0.002 1.930 19.676", "Si 0.002 5.783 19.676", "Si 5.776 1.929 18.315", "Si 5.776 5.781 18.315", "Si 1.927 1.929 18.315", "Si 1.927 5.781 18.315", "Si 5.776 3.855 16.956", "Si 5.776 0.005 16.953", "Si 1.927 0.005 16.953", "Si 1.927 3.855 16.956", "Si 3.851 3.854 15.594", "Si 3.851 0.004 15.593", "Si 0.001 0.004 15.593", "Si 0.001 3.854 15.595", "Si 3.851 1.929 14.233", "Si 3.851 5.778 14.233", "Si 0.001 1.929 14.233", "Si 0.001 5.778 14.233", "Si 5.776 1.928 12.872", "Si 5.776 5.777 12.872", "Si 1.926 1.928 12.872", "Si 1.926 5.777 12.872", "Si 5.775 3.852 11.512", "Si 5.775 0.002 11.512", "Si 1.926 0.002 11.512", "Si 1.926 3.852 11.512", "Si 3.850 3.850 10.153", "Si 3.850 0.000 10.153", "Si 0.001 0.000 10.153", "Si 0.001 3.850 10.153", "Si 3.850 1.925 8.796", "Si 3.850 5.775 8.796", "Si 0.000 1.925 8.796", "Si 0.000 5.775 8.796", "Si 5.775 1.925 7.435", "Si 5.775 5.775 7.435", "Si 1.925 1.925 7.435", "Si 1.925 5.775 7.435", "H 5.775 0.771 6.500", "H 5.775 3.079 6.500", "H 5.775 6.929 6.500", "H 5.775 4.621 6.500", "H 1.925 3.079 6.500", "H 1.925 0.771 6.500", "H 1.925 4.621 6.500", "H 1.925 6.929 6.500", "Si 0.177 2.586 46.601", "Si 3.782 2.265 35.870", "Si 1.968 2.787 40.351", "Si 0.054 5.089 35.896", "Si 3.562 6.149 51.914", "Si 5.222 1.011 42.719", "Si 6.892 2.528 52.227", "Si 1.234 5.495 49.870", "Si 0.532 6.769 38.531", "Si 7.414 2.028 38.225", "Si 2.135 0.528 42.471", "Si 7.648 2.681 35.967", "Si 1.035 5.633 41.309", "Si 4.875 1.760 39.806", "Si 5.565 3.366 44.715", "Si 3.322 1.233 48.821", "Si 3.211 3.492 46.707", "Si 3.588 7.570 38.010", "Si 0.654 2.492 49.526", "Si 0.760 7.583 45.197", "Si 3.961 5.340 35.943", "H 6.819 6.610 52.815", "H 3.142 5.327 53.054", "H 0.042 1.942 53.266", "H 2.922 2.355 52.011", "O 1.807 4.256 40.994", "O 3.630 0.902 42.907", "O 3.693 2.490 47.881", "O 3.697 7.689 52.402", "O 5.963 2.483 38.836", "O 7.405 2.079 50.753", "O 7.341 6.458 44.896", "O 5.580 4.763 43.894", "O 7.361 0.404 38.304", "O 3.516 2.643 39.888", "O 1.212 0.543 43.791", "O 2.082 7.198 38.421", "O 7.496 5.895 50.487", "O 1.323 6.080 48.367", "O 2.015 6.887 45.939", "O 6.767 3.418 45.792", "O 3.627 1.186 37.077", "O 0.258 6.149 39.990", "O 1.409 3.886 49.855", "O 2.456 6.091 50.737", "O 4.260 1.256 50.134", "O 0.161 1.038 46.144", "O 1.773 1.347 49.299", "O 3.419 5.029 47.173", "O 0.106 5.670 37.434", "O 1.650 3.222 46.357", "O 7.663 5.383 42.481", "O 4.461 0.262 39.309", "O 5.377 2.005 52.412", "O 2.099 6.760 41.785", "O 1.592 1.641 41.432", "O 5.844 7.239 42.902", "O 5.568 1.587 41.251", "O 5.809 2.067 43.785", "O 6.939 4.140 52.375", "O 3.506 7.542 48.014", "O 4.115 3.218 45.406", "O 4.997 5.633 51.344", "O 0.955 2.624 39.094", "O 4.197 6.286 37.255", "O 3.854 3.791 36.489", "O 7.491 2.657 48.172"], "doped": ["Si 2.563 6.409 47.368", "Si 4.029 1.431 51.737", "Si 6.591 5.987 43.538", "Si 6.561 5.600 51.780", "Si 5.800 1.945 34.628", "Si 5.905 5.660 34.553", "Si 1.835 1.954 34.620", "Si 1.997 5.668 34.613", "Si 5.790 3.789 33.160", "Si 5.843 -0.032 33.328", "Si 1.896 -0.042 33.343", "Si 1.949 3.812 33.177", "Si 3.866 3.816 31.817", "Si 3.865 -0.021 31.983", "Si 0.025 7.640 31.896", "Si 0.027 3.798 31.814", "Si 3.872 1.857 30.530", "Si 3.858 5.785 30.543", "Si 0.030 1.852 30.505", "Si 7.708 5.743 30.505", "Si 5.793 1.869 29.159", "Si 5.775 5.759 29.160", "Si 1.956 1.868 29.152", "Si 1.945 5.758 29.159", "Si 5.782 3.815 27.818", "Si 5.789 -0.035 27.780", "Si 1.941 -0.037 27.776", "Si 1.948 3.815 27.815", "Si 3.865 3.816 26.443", "Si 3.866 -0.033 26.421", "Si 0.014 -0.031 26.424", "Si 0.014 3.821 26.456", "Si 3.862 1.898 25.071", "Si 3.865 5.737 25.072", "Si 0.012 1.904 25.079", "Si 0.014 5.738 25.077", "Si 5.788 1.903 23.713", "Si 5.790 5.744 23.712", "Si 1.935 1.903 23.714", "Si 1.937 5.744 23.713", "Si 5.786 3.824 22.347", "Si 5.787 -0.025 22.355", "Si 1.935 -0.025 22.356", "Si 1.936 3.824 22.347", "Si 3.860 3.828 20.987", "Si 3.860 -0.021 20.994", "Si 0.011 -0.022 20.991", "Si 0.011 3.828 20.986", "Si 3.859 1.903 19.628", "Si 3.859 5.756 19.628", "Si 0.009 1.903 19.627", "Si 0.009 5.755 19.626", "Si 5.783 1.907 18.265", "Si 5.783 5.759 18.265", "Si 1.934 1.907 18.265", "Si 1.934 5.759 18.265", "Si 5.781 3.834 16.904", "Si 5.781 -0.015 16.902", "Si 1.932 -0.015 16.902", "Si 1.932 3.835 16.904", "Si 3.856 3.838 15.542", "Si 3.856 -0.011 15.541", "Si 0.006 -0.011 15.541", "Si 0.006 3.838 15.542", "Si 3.855 1.915 14.179", "Si 3.855 5.764 14.179", "Si 0.005 1.915 14.180", "Si 0.005 5.764 14.180", "Si 5.779 1.918 12.818", "Si 5.779 5.768 12.818", "Si 1.929 1.918 12.818", "Si 1.929 5.768 12.818", "Si 5.777 3.844 11.457", "Si 5.777 -0.006 11.457", "Si 1.928 -0.006 11.457", "Si 1.928 3.844 11.457", "Si 3.852 3.849 10.096", "Si 3.852 -0.001 10.097", "Si 0.002 -0.001 10.097", "Si 0.002 3.849 10.096", "Si 3.850 1.925 8.738", "Si 3.850 5.775 8.738", "Si 0.000 1.925 8.738", "Si 0.000 5.775 8.738", "Si 5.775 1.925 7.377", "Si 5.775 5.775 7.377", "Si 1.925 1.925 7.377", "Si 1.925 5.775 7.377", "H 5.775 0.771 6.442", "H 5.775 3.079 6.442", "H 5.775 6.929 6.442", "H 5.775 4.621 6.442", "H 1.925 3.079 6.442", "H 1.925 0.771 6.442", "H 1.925 4.621 6.442", "H 1.925 6.929 6.442", "Si 0.170 2.608 46.599", "Si 3.799 2.077 35.875", "Si 1.982 2.793 40.332", "Si 0.086 5.038 35.891", "Si 3.562 6.149 51.914", "Si 5.228 1.038 42.721", "Si 6.892 2.528 52.227", "Si 1.233 5.501 49.867", "Si 0.559 6.737 38.534", "Si 7.432 1.997 38.222", "Si 2.143 0.520 42.451", "Si 7.659 2.622 35.948", "Si 1.018 5.623 41.307", "Si 4.882 1.807 39.825", "Si 5.556 3.392 44.723", "Si 3.320 1.248 48.820", "Si 3.203 3.515 46.714", "Si 3.657 7.439 38.104", "Si 0.649 2.495 49.523", "Si 0.760 7.604 45.182", "Al 4.020 5.178 36.167", "H 6.819 6.610 52.815", "H 3.142 5.327 53.054", "H 0.042 1.942 53.266", "H 2.922 2.355 52.011", "O 1.784 4.244 40.999", "O 3.637 0.889 42.894", "O 3.687 2.512 47.887", "O 3.697 7.689 52.402", "O 5.988 2.466 38.827", "O 7.405 2.079 50.753", "O 7.333 6.482 44.891", "O 5.568 4.788 43.897", "O 7.394 0.374 38.289", "O 3.534 2.708 39.871", "O 1.216 0.548 43.770", "O 2.112 7.140 38.470", "O 7.496 5.895 50.487", "O 1.321 6.097 48.368", "O 2.007 6.906 45.935", "O 6.758 3.449 45.800", "O 3.701 0.900 36.977", "O 0.231 6.114 39.980", "O 1.404 3.891 49.845", "O 2.456 6.091 50.737", "O 4.259 1.262 50.133", "O 0.163 1.068 46.120", "O 1.771 1.354 49.299", "O 3.418 5.052 47.176", "O 0.157 5.647 37.406", "O 1.642 3.252 46.366", "O 7.654 5.383 42.487", "O 4.439 0.309 39.394", "O 5.377 2.005 52.412", "O 2.087 6.751 41.769", "O 1.620 1.627 41.395", "O 5.866 7.268 42.878", "O 5.576 1.671 41.276", "O 5.797 2.081 43.811", "O 6.939 4.140 52.375", "O 3.504 7.563 48.005", "O 4.104 3.242 45.410", "O 4.997 5.633 51.344", "O 0.978 2.615 39.065", "O 4.327 6.110 37.557", "O 3.842 3.526 36.566", "O 7.482 2.656 48.170"]}, "notes_on_the_results": {"warnings": ["The doped cell has a partly filled band. So its step includes the band bending in Si by any carriers that balance the dopant's charge, and isn't a change in the band offset."]}, "run_times": ["r²SCAN relaxation in our DFT code, 34 runs (163 to 164 atoms): 84 to 1,079 s each on 16 vCPUs (AMD EPYC, Intel Xeon).", "search of the dopant's sites with the learned potential PET-MAD (163 atoms): 480 s on 16 vCPUs (Intel Xeon).", "r²SCAN single point in our DFT code, 21 runs (2 to 163 atoms): 4 to 479 s each on 16 vCPUs (AMD EPYC, Intel Xeon).", "r²SCAN single point in our DFT code, 9 runs (163 to 652 atoms): 261 to 638 s each on 32 vCPUs (AMD EPYC).", "HSE06 single point in our DFT code, 4 runs (163 atoms): 118 to 180 s each on 32 vCPUs (AMD EPYC).", "HSE06 single point in our DFT code, 4 runs (163 atoms): 116 to 158 s each on 16 vCPUs (AMD EPYC).", "r²SCAN relaxation in our DFT code, 3 runs (652 atoms): 531 to 1,781 s each on 60 vCPUs (Intel Xeon).", "r²SCAN band edges of a bulk crystal in our DFT code, 2 runs (2 atoms): 4 to 5 s each on 16 vCPUs (AMD EPYC).", "HSE06 band edges of a bulk crystal in our DFT code (2 atoms): 6 s on 16 vCPUs (AMD EPYC)."]}